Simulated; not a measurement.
{"formula": "Ac5Sn2O12", "space_group": "C2/m", "property": "electric field gradients and quadrupole couplings", "method": {"name": "r²SCAN", "program": "dft", "known_error": "In our tests on 74 crystals, none a known magnet or with a U, 83 quadrupole couplings lay typically 10% from the measured ones, but small ones can be far off, and in four salts with nearly degenerate d orbitals Fe's Mössbauer splittings were mostly 1.6 to 3 times too large."}, "notes": ["The gradients are for atoms at rest. Vzz is the tensor's principal value of largest size. A coupling is the size of eQVzz/h, for the isotope's tabulated quadrupole moment Q (Stone, IAEA, INDC(NDS)-0833, 2021). A site's number counts its element's sites in the structure's order.", "Spin–orbit coupling is left out, which can move the gradients at and beside Sn. In our tests it moved some heavy elements' by next to nothing, and Bi's in Bi₂Se₃ by over half.", "The gradients are those of the magnetic state, whose order, uneven filling of the orbitals or slight distortion can give a site a gradient or an asymmetry that the structure's symmetry forbids. Where it makes a site's atoms differ, the largest is given. An NQR line leaves out the hyperfine field of that order, which would split it.", "The remaining notes are on the crystal's structure and ground state.", "r²SCAN can give a metal moments that are too large, or that the real one lacks, and can choose the wrong order."], "caution": "Some of these results are doubtful; see the notes after them.", "structure": {"cell": {"a": 13.437, "b": 6.358, "c": 8.026, "beta": 107.08}, "sites": [["Ac", "2a", 0, 0, 0], ["Ac", "4i", 0.3031, 0, 0.6605], ["Ac", "4i", 0.3091, 0, 0.1445], ["Sn", "4h", 0, 0.2415, 0.5], ["O", "4i", 0.0014, 0, 0.6768], ["O", "4i", 0.4984, 0, 0.6713], ["O", "8j", 0.1562, 0.2484, 0.0782], ["O", "8j", 0.1591, 0.2643, 0.5792]], "relaxed_in": "r²SCAN", "starting_structure": "a calculated one from the Alexandria database"}, "values": {"sites": {"Ac1": {"Vzz_1e21_V_per_m2": -34.7, "asymmetry": 0.45}, "Ac2": {"Vzz_1e21_V_per_m2": -4.73, "asymmetry": 0.42}, "Ac3": {"Vzz_1e21_V_per_m2": -11.9, "asymmetry": 0.01}, "Sn": {"Vzz_1e21_V_per_m2": 7.72, "asymmetry": 0.91}, "O1": {"Vzz_1e21_V_per_m2": -6.3, "asymmetry": 0.66, "Vzz_axis": "at 89° to its shortest bond (to Sn)", "isotope": "17O", "quadrupole_coupling_size_MHz": 3.9, "highest_NQR_line_MHz": 1.09}, "O2": {"Vzz_1e21_V_per_m2": 5.06, "asymmetry": 0.58, "Vzz_axis": "along b", "isotope": "17O", "quadrupole_coupling_size_MHz": 3.13, "highest_NQR_line_MHz": 0.888}, "O3": {"Vzz_1e21_V_per_m2": -1.66, "asymmetry": 0.69, "Vzz_axis": "towards a neighbouring Ac", "isotope": "17O", "quadrupole_coupling_size_MHz": 1.03, "highest_NQR_line_MHz": 0.286}, "O4": {"Vzz_1e21_V_per_m2": 5.3, "asymmetry": 0.16, "Vzz_axis": "towards a neighbouring Sn", "isotope": "17O", "quadrupole_coupling_size_MHz": 3.28, "highest_NQR_line_MHz": 0.98}}}, "ground_state": {"method": "r²SCAN", "program": "dft", "energy_above_hull_meV_per_atom": 37, "magnetic_order": "ferromagnetic", "kind_of_order_is_decided_in_this_method": false}, "notes_on_the_results": {"notes": ["By Löwdin's projections, O1's p orbital along the axis of Vzz holds 1.78 electrons, and the two across it 1.62 each on average; O2's p orbital along the axis of Vzz holds 1.59 electrons, and the two across it 1.69 each on average; O4's p orbital along the axis of Vzz holds 1.56 electrons, and the two across it 1.68 each on average. These counts move charge from anions to cations, so they compare only between sites with like neighbours, and to about 0.03 electron. In our tests an imbalance of under 0.2 electron followed the gradient poorly.", "At Ac1, Ac2, Ac3 and Sn, a coarser mesh of k-points may change the gradient by up to a quarter, or by 0.04 × 10²¹ V/m² where it is small.", "We haven't compared a gradient at Ac1, Ac2 and Ac3 with measurement, so the known error doesn't cover it.", "Where the asymmetry is near 1, Vzz's sign and axis say little.", "The remaining notes are on the crystal's structure and ground state.", "The magnetic order is undecided, since a rougher run with opposed spins, which are slight within the atomic spheres, ended near or below parallel spins and wasn't followed up.", "The crystal's carriers and moments are those of holes in its anions' p bands. A functional without exact exchange spreads such holes too far, and so can a hybrid on the same symmetric structure. A real crystal would probably trap them, on single anions or in bonds between two, and not be a magnetic metal."]}, "run_times": {"this_property": ["r²SCAN single point with electric field gradients, 2 runs (19 atoms, spin-polarised): 97 s (288 k-points) and 4.6 min (560 k-points) on 16 vCPUs.", "r²SCAN single point (19 atoms, 288 k-points, spin-polarised): 2.7 min on 16 vCPUs (Intel Xeon).", "Together these used 2.4 vCPU-hours."]}}